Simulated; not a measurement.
{"formula": "Y2RuGa", "space_group": "P4/mmm", "property": "plasma frequency and Fermi velocity", "method": {"name": "r²SCAN", "program": "The DFT code and BoltzTraP2 26.3.1", "known_error": "In our tests on 28 metals, its plasma frequencies missed the measured ones by 13% in the median and were mostly too high, most of all in the magnets Fe and FeSn, at 1.7 and 2.6 times the measured."}, "notes": ["BoltzTraP2 interpolated the bands from 1372 irreducible k-points. The sums over the Fermi surface are at 300 K, without spin–orbit coupling. The plasma frequency is Drude's, unscreened. All electrons are taken to have one mean free path λ, which isn't calculated. Correlations that make electrons heavier are left out."], "caution": "The crystal's structure or ground state is in some doubt; see the notes after the results.", "values": {"plasma_frequency_eV": 4.84, "rms_fermi_velocity_1e5_m_per_s": 6.48, "resistivity_times_mean_free_path_1e-16_ohm_m2": 14.1, "lowest_plasma_frequency_eV": 4.69, "highest_plasma_frequency_eV": 5.13, "resistivity_times_mean_free_path_along_best_axis_1e-16_ohm_m2": 13.3, "resistivity_times_mean_free_path_along_worst_axis_1e-16_ohm_m2": 14.5}, "structure": {"cell": {"a": 3.489, "c": 6.99}, "sites": [["Y", "2g", 0, 0, 0.2334], ["Ru", "1c", 0.5, 0.5, 0], ["Ga", "1d", 0.5, 0.5, 0.5]], "relaxed_in": "r²SCAN", "starting_structure": "a calculated one, made by putting other elements into a structure from the Materials Project or the Crystallography Open Database and relaxing it with the learned potential PET-OMat"}, "ground_state": {"method": "r²SCAN", "program": "dft", "energy_above_hull_meV_per_atom": 41, "magnetic_order": "none"}, "notes_on_the_results": {"notes": ["The plasma frequency is 4.69 eV in the ab plane and 5.13 along c, with a root mean square of 4.84. On their own k-mesh, these sums have 0.45 states per eV and atom at the Fermi level.", "The resistivity times λ is 14.5 × 10⁻¹⁶ Ω m² in the ab plane and 13.3 along c, with a harmonic mean of 14.1.", "The remaining notes are on the crystal's structure and ground state.", "Learned potentials relaxed some other structures of this formula and put them higher, and DFT didn't calculate them, so one may still be lower."]}, "run_times": {"this_property": ["r²SCAN single point with band energies, 6 runs (4 atoms, 512 k-points): from 11 s (bands at 105 k-points) to 17 s (bands at 550 k-points) on 4 vCPUs (AMD EPYC), summing to 82 s.", "r²SCAN single point with band energies (4 atoms, 512 k-points, bands at 1,372 k-points): 9 s on 16 vCPUs (AMD EPYC).", "BoltzTraP2, band interpolation and Boltzmann transport, 4 runs (4 atoms, 3 bands): from 7 s (105 irreducible k-points) to 22 s (1,372 irreducible k-points) on 4 vCPUs (AMD EPYC), summing to 44 s.", "Together these used 11 vCPU-minutes."]}}